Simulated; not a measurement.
{"material": "amorphous SiO₂/largely crystalline HfO₂ with an oxide layer of 75% Pb and 25% V", "family": "dipole layers between amorphous silica and largely crystalline hafnia", "design": {"dopant": "Pb", "codopant": "V", "share": 25}, "added_cations_1e14_per_cm2": {"Pb": 5.44, "V": 1.81}, "method": "Learned potentials made this structure. NEP89 quenched the two films, and PET-MAD relaxed them, and then, with every mass set to 25 u, melted the middle of the stack at 5000 K, held it at 3200 K for 4.5 ps, cooled it to 1400 K in 9 ps and then to 100 K, and relaxed it. r²SCAN at 500 eV (PAW, Γ point, dipole correction) then relaxed it for up to 12 steps, towards 0.12 eV/Å. Atoms tagged 0 stayed where the potentials put them, and those tagged 2 moved as one body. The undoped stacks' and crystalline oxides' values were calculated beforehand in the DFT code, with the same PAW files. A threshold shift is the vacuum step of a blank, which is the same stack with a layer of HfO₂, less this stack's.", "check_against_measurements": "This method missed its check: for six elements, differences between mean shifts were 0.32 V off, where 0.25 was allowed and predicting no change gives 0.44. That supports a large change's direction, and not its size. The other quantities are unchecked. No measured shift was compared for Pb. No measured shift was compared for V.", "limits": "There is no silicon channel, gate metal or fixed charge, and the layer was put at the interface by hand. The potentials have no explicit long-range electrostatics. PET-MAD's energies favour large dipoles more than r²SCAN's do, so it probably exaggerates differences between layers. The slab's free faces can set its gap. The melt's height is fixed by an assumed volume for each oxide, which the added thickness mostly repeats.", "note": "This is one small glass. Its step scatters from glass to glass by 0.6 to 1.2 V, depending on the layer, so only the mean of many is a prediction. A state's shares are as the DFT code divides it among the atoms, and another division would give other shares.", "zero_of_the_shifts": "The blank only adds HfO₂ to HfO₂, which should shift nothing, yet its vacuum step lies 0.26 ± 0.05 V from that of the stack with no layer, for an unknown cause. So the zero of these shifts is unsure by about that much, and those from the blank were mostly more negative than the measured ones.", "threshold_shift_of_all_cells_V": {"mean": -0.784, "standard_error": 0.07, "cells": 127, "mean_from_the_stack_with_no_layer": -0.523}, "r2SCAN": {"vacuum_step_hafnia_less_silica_eV": 1.187, "slab_gap_eV": 1.192, "highest_filled_state_shares": {"O": 0.96, "Si": 0.0, "Hf": 0.04, "Pb": 0.0, "V": 0.0}, "lowest_empty_state_shares": {"O": 0.27, "Si": 0.01, "Hf": 0.01, "Pb": 0.08, "V": 0.62}, "threshold_shift_V": -1.921, "largest_force_left_eV_per_angstrom": 0.113, "dopants": {"Pb": {"effective_coordination_number": 3.21, "oxygen_bond_angstrom": 2.335, "share_of_its_oxygens_on_Si": 0.36, "share_of_its_oxygens_on_Hf": 0.43}, "V": {"effective_coordination_number": 3.85, "oxygen_bond_angstrom": 1.709, "share_of_its_oxygens_on_Si": 0.12, "share_of_its_oxygens_on_Hf": 0.5}}, "Si_O_Si_bridges": 44, "oxygens_on_one_Si": 8, "O_O_bonds": 0}, "structure_from_the_learned_potentials": {"cell_angstrom": [10.5, 10.5, 30.0], "elements": "O O Si O O O O O O O Si O O O Si Si O O Si Si O O Si Si O O Si O Si Si O Si Si Si Si Si O Si Si O Si O Si O O O O O Si O O O O O O Si O O O O O O O Si O O Si O O O O O O Hf Hf Hf O O O Hf O O O O O Hf O O O Hf Hf Hf O O O Hf O O O O O Hf O O O O O O O Hf O O O O Hf O Hf O O Hf Hf O O O Hf O O O O O Hf O Hf Hf Hf Hf O Hf O O O Hf O Hf O Pb O O Pb V O O O O O Pb O Pb O O Pb Pb V", "tags": "1010001011010010111101101000001110001111111110101111000010000010000101112211222121112211111212222121121221212212111112122111222222211112111222211111111111111111111", "positions_angstrom": [[8.521, 8.848, 10.153], [10.096, 2.97, 6.216], [1.234, 9.677, 11.321], [10.276, 7.886, 8.339], [8.275, 9.634, 7.696], [0.673, 5.413, 7.457], [8.118, 4.318, 10.646], [6.567, 9.819, 5.551], [1.108, 6.342, 9.924], [0.809, 0.599, 12.018], [7.968, 6.648, 6.565], [5.949, 6.504, 13.404], [10.433, 0.871, 7.76], [6.603, 4.826, 8.557], [6.493, 7.308, 12.168], [10.237, 1.318, 6.206], [4.09, 4.399, 13.076], [9.672, 2.224, 13.266], [9.781, 1.212, 12.032], [1.466, 4.992, 10.722], [8.426, 7.992, 5.709], [8.626, 9.814, 16.183], [4.838, 3.253, 12.126], [3.906, 7.888, 8.115], [2.722, 9.173, 11.732], [9.047, 0.356, 5.581], [1.273, 0.52, 8.591], [5.052, 3.951, 6.735], [8.095, 9.594, 6.083], [8.754, 8.41, 8.647], [5.582, 4.055, 10.937], [3.983, 8.267, 11.178], [3.142, 2.698, 9.832], [2.573, 0.771, 6.051], [4.541, 2.48, 7.186], [5.128, 10.182, 6.216], [9.13, 2.232, 15.986], [7.975, 8.371, 16.498], [8.969, 8.922, 11.687], [7.973, 7.969, 12.509], [6.701, 4.949, 10.188], [5.437, 8.612, 11.87], [3.33, 5.853, 12.853], [2.611, 4.237, 9.862], [1.867, 5.236, 12.29], [2.347, 10.496, 7.487], [5.66, 2.28, 13.06], [4.578, 6.407, 7.966], [9.403, 3.485, 10.193], [0.182, 4.063, 10.976], [6.618, 6.471, 10.766], [9.342, 1.926, 10.649], [7.896, 7.128, 8.134], [5.435, 1.147, 6.898], [3.135, 2.264, 6.39], [9.962, 4.317, 7.178], [8.78, 10.446, 12.223], [4.354, 2.448, 8.792], [2.32, 7.533, 7.876], [6.473, 6.124, 6.208], [8.878, 5.3, 6.455], [1.109, 0.936, 5.371], [4.085, 8.496, 9.599], [0.96, 6.769, 8.351], [9.624, 3.639, 8.625], [4.681, 8.892, 7.101], [5.628, 5.337, 7.358], [1.868, 1.796, 9.398], [3.78, 10.468, 5.292], [0.076, 8.611, 11.816], [2.936, 6.671, 14.146], [1.067, 9.877, 9.725], [5.738, 5.724, 22.698], [6.992, 2.222, 24.279], [8.718, 0.907, 17.465], [7.503, 4.11, 18.991], [8.461, 5.726, 22.884], [5.738, 2.223, 22.697], [5.7, 0.474, 24.654], [1.952, 0.352, 18.11], [5.699, 7.479, 24.653], [9.72, 0.295, 20.99], [1.962, 6.11, 19.852], [5.925, 5.232, 19.15], [0.446, 3.975, 24.645], [9.577, 7.475, 23.172], [8.909, 5.47, 19.427], [5.154, 9.229, 19.101], [10.083, 3.95, 21.052], [3.835, 2.421, 20.068], [9.415, 9.087, 19.701], [6.994, 9.221, 24.279], [4.374, 0.589, 20.931], [3.213, 2.226, 22.893], [5.741, 9.22, 22.695], [9.575, 3.975, 23.171], [0.446, 0.474, 24.646], [6.43, 8.24, 16.08], [8.462, 9.224, 22.885], [3.99, 4.101, 21.022], [2.193, 9.237, 19.496], [4.325, 7.478, 23.183], [8.374, 7.952, 18.047], [8.142, 7.473, 24.702], [2.887, 3.975, 24.705], [9.565, 7.592, 21.093], [5.699, 3.977, 24.654], [8.916, 2.392, 19.002], [8.14, 3.975, 24.697], [1.737, 9.224, 24.279], [8.652, 7.012, 15.772], [0.445, 7.475, 24.646], [4.559, 0.305, 15.134], [1.775, 1.776, 19.785], [0.112, 5.903, 20.568], [7.724, 4.008, 14.36], [10.393, 2.068, 20.436], [0.488, 5.719, 22.689], [0.503, 4.49, 17.915], [1.739, 5.722, 24.278], [6.994, 5.725, 24.278], [3.704, 6.789, 18.003], [3.942, 1.063, 18.259], [7.857, 10.28, 19.134], [9.576, 0.476, 23.173], [3.21, 9.227, 22.893], [2.886, 0.475, 24.708], [3.211, 5.726, 22.892], [0.485, 2.223, 22.691], [8.142, 0.473, 24.7], [4.326, 0.476, 23.184], [2.207, 9.277, 16.925], [1.917, 7.566, 18.094], [3.873, 9.153, 20.524], [6.002, 0.504, 19.049], [4.327, 3.977, 23.182], [1.608, 2.028, 16.917], [4.087, 5.724, 19.721], [5.861, 2.49, 19.542], [0.487, 9.22, 22.691], [8.458, 2.224, 22.885], [1.739, 2.224, 24.277], [2.885, 7.475, 24.706], [9.485, 6.148, 17.54], [10.45, 4.428, 14.687], [6.383, 5.83, 15.531], [10.404, 10.496, 18.392], [3.646, 2.393, 11.351], [1.834, 3.178, 14.097], [1.904, 3.704, 17.386], [6.677, 1.137, 17.254], [8.013, 4.686, 17.191], [3.232, 3.839, 18.536], [4.253, 7.294, 21.01], [0.057, 7.441, 18.925], [4.832, 2.121, 16.341], [3.765, 6.702, 11.529], [0.535, 6.817, 14.435], [0.787, 6.762, 16.599], [2.469, 4.33, 15.927], [6.196, 0.24, 13.668], [4.147, 8.584, 15.701], [9.142, 3.28, 14.636]]}, "structure_after_r2SCAN": {"cell_angstrom": [10.5, 10.5, 30.0], "elements": "O O Si O O O O O O O Si O O O Si Si O O Si Si O O Si Si O O Si O Si Si O Si Si Si Si Si O Si Si O Si O Si O O O O O Si O O O O O O Si O O O O O O O Si O O Si O O O O O O Hf Hf Hf O O O Hf O O O O O Hf O O O Hf Hf Hf O O O Hf O O O O O Hf O O O O O O O Hf O O O O Hf O Hf O O Hf Hf O O O Hf O O O O O Hf O Hf Hf Hf Hf O Hf O O O Hf O Hf O Pb O O Pb V O O O O O Pb O Pb O O Pb Pb V", "tags": "1010001011010010111101101000001110001111111110101111000010000010000101112211222121112211111212222121121221212212111112122111222222211112111222211111111111111111111", "positions_angstrom": [[8.522, 8.85, 10.146], [10.096, 2.97, 6.216], [1.235, 9.674, 11.314], [10.276, 7.886, 8.339], [8.275, 9.634, 7.696], [0.673, 5.413, 7.457], [8.113, 4.298, 10.637], [6.567, 9.819, 5.551], [1.101, 6.337, 9.917], [0.812, 0.595, 12.007], [7.968, 6.648, 6.565], [5.945, 6.515, 13.426], [10.433, 0.871, 7.76], [6.603, 4.826, 8.557], [6.493, 7.304, 12.187], [10.237, 1.318, 6.206], [4.105, 4.401, 13.068], [9.652, 2.231, 13.244], [9.783, 1.206, 12.029], [1.47, 4.988, 10.722], [8.426, 7.992, 5.709], [8.604, 9.836, 16.15], [4.84, 3.25, 12.126], [3.906, 7.888, 8.115], [2.731, 9.18, 11.711], [9.047, 0.356, 5.581], [1.273, 0.52, 8.591], [5.052, 3.951, 6.735], [8.095, 9.594, 6.083], [8.754, 8.41, 8.647], [5.563, 4.049, 10.911], [3.995, 8.263, 11.183], [3.138, 2.704, 9.835], [2.573, 0.771, 6.051], [4.541, 2.48, 7.186], [5.128, 10.182, 6.216], [9.118, 2.229, 15.942], [7.963, 8.394, 16.487], [8.972, 8.914, 11.688], [7.985, 7.951, 12.5], [6.698, 4.943, 10.199], [5.447, 8.607, 11.863], [3.332, 5.846, 12.851], [2.602, 4.238, 9.833], [1.886, 5.222, 12.27], [2.347, 10.496, 7.487], [5.687, 2.267, 13.018], [4.578, 6.407, 7.966], [9.406, 3.471, 10.197], [0.183, 4.061, 10.963], [6.626, 6.46, 10.778], [9.356, 1.908, 10.628], [7.896, 7.128, 8.134], [5.435, 1.147, 6.898], [3.135, 2.264, 6.39], [9.962, 4.317, 7.178], [8.786, 10.436, 12.215], [4.354, 2.448, 8.792], [2.32, 7.533, 7.876], [6.473, 6.124, 6.208], [8.878, 5.3, 6.455], [1.109, 0.936, 5.371], [4.094, 8.493, 9.594], [0.96, 6.769, 8.351], [9.624, 3.639, 8.625], [4.681, 8.892, 7.101], [5.628, 5.337, 7.358], [1.87, 1.801, 9.381], [3.78, 10.468, 5.292], [0.081, 8.601, 11.791], [2.922, 6.686, 14.12], [1.072, 9.874, 9.712], [5.756, 5.739, 22.661], [7.011, 2.237, 24.242], [8.74, 0.914, 17.463], [7.531, 4.128, 18.97], [8.48, 5.741, 22.848], [5.757, 2.238, 22.66], [5.719, 0.488, 24.617], [1.977, 0.376, 18.093], [5.718, 7.494, 24.617], [9.754, 0.315, 20.95], [1.99, 6.15, 19.82], [5.932, 5.234, 19.05], [0.464, 3.99, 24.609], [9.596, 7.489, 23.136], [8.907, 5.513, 19.402], [5.133, 9.259, 19.054], [10.082, 3.976, 21.003], [3.867, 2.431, 20.076], [9.448, 9.118, 19.711], [7.013, 9.236, 24.242], [4.416, 0.596, 20.894], [3.232, 2.24, 22.857], [5.76, 9.234, 22.659], [9.594, 3.989, 23.134], [0.465, 0.489, 24.61], [6.409, 8.263, 16.097], [8.481, 9.238, 22.849], [4.01, 4.13, 20.976], [2.215, 9.263, 19.464], [4.344, 7.492, 23.147], [8.386, 7.979, 18.028], [8.161, 7.487, 24.666], [2.906, 3.989, 24.669], [9.573, 7.599, 21.059], [5.718, 3.992, 24.618], [8.946, 2.399, 18.967], [8.159, 3.989, 24.661], [1.756, 9.238, 24.242], [8.62, 7.027, 15.759], [0.464, 7.489, 24.61], [4.565, 0.382, 15.152], [1.798, 1.787, 19.768], [0.129, 5.926, 20.544], [7.734, 4.057, 14.35], [10.431, 2.098, 20.439], [0.507, 5.733, 22.653], [0.522, 4.528, 17.935], [1.758, 5.737, 24.241], [7.013, 5.739, 24.242], [3.708, 6.789, 17.939], [3.957, 1.112, 18.232], [7.879, 10.288, 19.136], [9.594, 0.49, 23.136], [3.229, 9.242, 22.857], [2.905, 0.49, 24.672], [3.23, 5.741, 22.855], [0.504, 2.237, 22.655], [8.161, 0.488, 24.664], [4.345, 0.49, 23.148], [2.238, 9.308, 16.897], [1.939, 7.59, 18.078], [3.888, 9.166, 20.511], [6.026, 0.51, 19.065], [4.346, 3.992, 23.145], [1.617, 2.068, 16.89], [4.113, 5.748, 19.678], [5.873, 2.515, 19.5], [0.506, 9.234, 22.655], [8.477, 2.238, 22.848], [1.758, 2.239, 24.241], [2.904, 7.489, 24.67], [9.488, 6.198, 17.531], [10.471, 4.409, 14.677], [6.378, 5.846, 15.612], [10.431, 10.5, 18.343], [3.64, 2.397, 11.345], [1.867, 3.113, 14.236], [1.916, 3.74, 17.395], [6.701, 1.142, 17.266], [8.044, 4.7, 17.162], [3.245, 3.852, 18.516], [4.294, 7.31, 20.957], [0.08, 7.465, 18.905], [4.886, 2.198, 16.402], [3.767, 6.7, 11.519], [0.524, 6.793, 14.419], [0.778, 6.8, 16.572], [2.476, 4.4, 15.941], [6.258, 0.282, 13.794], [4.146, 8.629, 15.682], [9.135, 3.299, 14.618]]}, "run_times": ["melt and quench of 2 cells with the learned potential PET-MAD, 64 runs (163 atoms): 3,244 to 5,828 s each on 4 vCPUs (AMD EPYC, Intel Xeon).", "r²SCAN relaxation, 127 runs (163 atoms): 108 to 819 s each on 16 vCPUs (AMD EPYC, Intel Xeon).", "HSE06 single point, 4 runs (163 atoms): 756 to 891 s each on 16 vCPUs (AMD EPYC)."]}